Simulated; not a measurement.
{"formula": "BN", "space_group": "F-43m", "property": "the electronic and static permittivities, Born charges and optical vibrations at Γ", "method": {"name": "the dielectric response, starting from the crystal as relaxed in PBE0", "program": "our DFT code", "run_in": "PBE0", "as_run": ["Our DFT code calculated the response to a field and the vibrations at Γ by perturbation theory in PBE0, for the relaxed crystal."], "by_quantity": ["birefringence: PBE0, of the electrons alone, at long wavelengths; in size", "refractive index: PBE0, of the electrons alone, at long wavelengths"], "in_general": "Perturbation theory gives the electronic permittivity and, except in most magnets, the Born charges. Where it can't take the ground state's functional, another stands in. Harmonic vibrations give the ions' part. Against measurements, r²SCAN's electronic permittivity was typically 5% off (HSE06's 2%), at worst 31% high or 66% low, and the top frequency 3%. Across 120 crystals, r²SCAN's static permittivity was typically 4% off below 20, and 21% above. Our DFT code gives the electrons' response and force constants. A repeat uses VASP. Our own scripts take slopes where runs give only forces or Berry phases, impose symmetry and sum rules, find the modes, and apply Gonze and Lee's formulas."}, "notes": ["Our DFT code calculated the response to a field and the vibrations at Γ by perturbation theory in PBE0, for the relaxed crystal."], "values": {"electronic_permittivity": 4.38, "static_permittivity": 6.6, "refractive_index": 2.094, "birefringence": 0, "lowest_optical_vibration_at_Γ_in_cm⁻¹": 1082, "highest_vibration_at_Γ_without_the_longitudinal_shift_in_cm⁻¹": 1082, "highest_vibration_at_Γ_with_the_longitudinal_shift_in_cm⁻¹": 1333}, "structure": {"cell": {"a": 3.597}, "sites": [["B", "4a", 0, 0, 0], ["N", "4c", 0.25, 0.25, 0.25]], "relaxed_in": "PBE0", "starting_structure": "a measured one from the Crystallography Open Database"}, "notes_on_the_results": {"notes": ["Electronic permittivity ε∞, with the ions held: 4.38. Well below the gap and above the vibrations, the mean gives a refractive index of 2.094.", "Born charges in e, as means over directions: B +1.96, N −1.96.", "Static permittivity, with the ions free and the cell held: 6.65. The ions' part comes from the vibration at 1082 cm⁻¹, whose kinetic energy is 56% B and 44% N.", "Optical vibrations at Γ, without the longitudinal shift, in cm⁻¹: 1082* (×3). Those marked * are infrared-active. With the field that a long polar wave brings, the highest frequency in any direction is 1333 cm⁻¹."]}, "run_times": {"this_calculation": ["Our DFT code, PBE0 DFPT Γ-point phonons with their ground state (2 atoms, 9×9×9 k-mesh): 9 s on 16 vCPUs (Intel Xeon).", "Our DFT code, PBE0 single point (2 atoms, 6×6×6 k-mesh): 4 s on 16 vCPUs (Intel Xeon).", "Our DFT code, PBE0 DFPT permittivity and Born charges with their ground state, 2 runs (2 atoms): 3 s (6×6×6 k-mesh) and 6 s (9×9×9 k-mesh) on 16 vCPUs (Intel Xeon).", "Together these used 5.9 vCPU-minutes."]}}